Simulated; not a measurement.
{"formula": "FeTiO3", "space_group": "R-3", "property": "the elastic constants, and the bulk, shear and Young's moduli", "method": {"name": "small strains, starting from the crystal as relaxed in PBE+D3", "program": "our DFT code", "run_in": "PBE+D3", "as_run": ["Our DFT code strained the relaxed crystal, in PBE+D3."], "in_general": "The cell is strained slightly along each independent direction, its atoms are relaxed, and the elastic constants are read from the stresses, in the ground state's own method and magnetic order. The moduli are Hill's means for a dense polycrystal at 0 K. They say how a perfect crystal gives at first, and nothing of when it yields or breaks. Our DFT code, VASP or ABINIT gives the forces and stresses, and our own scripts fit the constants to them. Outside our DFT code they also relax the atoms, and they correct VASP's stress for its cutoff.", "caveats": ["The ground state's runs didn't search the filling of the open d or f shell, so a state of lower energy, perhaps with a gap, may have been missed."]}, "notes": ["Our DFT code strained the relaxed crystal, in PBE+D3."], "caution": "Some of these results are doubtful; see the notes after them.", "structure": {"cell": {"a": 5.054, "c": 13.954}, "sites": [["Fe", "6c", 0, 0, 0.1486], ["Ti", "6c", 0, 0, 0.3521], ["O", "18f", 0.0161, 0.3636, 0.9201]], "relaxed_in": "PBE+D3", "starting_structure": "a measured one from the Crystallography Open Database"}, "values": {"bulk_modulus_in_GPa": null, "shear_modulus_in_GPa": null, "Young's_modulus_in_GPa": null}, "notes_on_the_results": {"notes": ["Stiffness: no reliable result. A strained cell lies 0.4 meV per atom lower than it would if its stress were linear in the strain, so the stresses give no reliable elastic constants. That can happen where a strain lets an open shell's orbitals or spins settle into another state, or where the crystal is near an instability.", "A linear fit to the stresses all the same gives, in GPa, C₁₁ = 313, C₁₂ = 166, C₁₃ = 129, C₃₃ = 243, C₄₄ = 27.6, C₁₄ = −6.2, C₁₅ = 3.4 (atoms relaxed under strains of about 2%, x along a and y in the plane of a and b). Hill's mean of those gives a bulk modulus of 188 GPa and a shear modulus of 49.2 GPa. These numbers may be far off, and don't count as results."]}, "run_times": {"this_calculation": ["Our DFT code, PBE+D3 relaxation in a fixed cell for the elastic constants, 5 runs (10 atoms, 14×14×14 k-mesh, spin-polarised): from 41 s (3 steps) to 13 min (9 steps) on 16 vCPUs, summing to 33 min.", "Our DFT code, PBE+D3 single point for the elastic constants (10 atoms, 14×14×14 k-mesh, spin-polarised): 46 s on 16 vCPUs (Intel Xeon).", "Together these used 9.0 vCPU-hours."]}}